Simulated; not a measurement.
{"formula": "SrTe", "space_group": "Fm-3m", "property": "point defect", "of": {"defect": "Sb on Te's site"}, "method": {"name": "r²SCAN+rVV10 supercell at one k-point, searched from several starting structures in PBEsol, corrected for its size, and set against HSE06's band edges", "program": "VASP 6.6.1, with our DFT code for the band edges and the permittivity, and pydefect 0.10.1 for the correction", "known_error": "Twenty-four acceptors' levels were 0.26 eV from measured ones on average, and mostly too deep; formation energies were 0.5 eV off for Schottky and Frenkel pairs, nearly all in halides, and a like calculation of neutral oxygen vacancies was 0.8 eV off."}, "notes": ["Charges from +3 to −1 were calculated, in a supercell of 54 atoms whose images lie 14.1 Å apart. There, at one mean-value k-point, away from Γ, VASP relaxed 18 defect structures with PBEsol, and then, with r²SCAN+rVV10, the best at each charge that the defect held. A relaxation stops, often at its first step in the second functional, once it is predicted to gain under 4 meV more in the first or 8 meV in the second, and that gain is counted. One that runs out of steps may have up to 50 meV left. The size correction (after Kumagai and Oba) uses a static permittivity of 10.2.", "Each charge's spin was chosen at a k-point that splits degenerate levels, and in PBEsol unless another came close there, so a higher one may be the true one. Only the nearest neighbours are listed, so longer bonds may be left out. HSE06 often makes so wide a gap too narrow, by a few tenths of an eV or, in the widest, by over 2 eV, so levels may lie further from one edge or both than is given, and one just inside the true gap may be missed. The edges' error also passes into the formation energies of charged states, and of those with a shallow or localised carrier.", "The remaining notes are on the crystal's structure and ground state.", "The gap in r²SCAN+rVV10 is typically 20 to 30% too narrow, by our tests.", "With spin–orbit coupling a gap in r²SCAN+rVV10 is usually too narrow, so it needn't be nearer the real one than the gap without."], "values": {"host_band_gap_eV": 2.45, "stable_charges": [1, 0, -1], "transition_levels": [{"charges": "+1/0", "above_valence_band_eV": 0.28, "below_conduction_band_eV": 2.17}, {"charges": "0/-1", "above_valence_band_eV": 0.92, "below_conduction_band_eV": 1.53}], "formation_energy_with_fermi_level_at_valence_band_top_eV": {"+3": 1.35, "+2": 1.09, "+1": 0.65, "0": 0.93, "-1": 1.84}, "formation_energy_with_fermi_level_in_mid_gap_eV": 0.62, "growth_for_these_energies": {"favours_the_defect": "most", "chemical_potentials_from_elements_at_0_K_eV": {"Sb": -0.2, "Te": -1.96}, "in_equilibrium_with": ["solid SrSb (structure by analogy)"]}, "unpaired_electrons": {"+1": 2, "0": 1, "-1": 0}, "capture_of_a_carrier": {"charge_before": 0, "captures": "electron", "zero_phonon_line_eV": 1.53, "relaxation_energy_eV": 0.35, "mean_phonon_energy_meV": 16, "huang_rhys_factor": 21.7, "classical_barrier_to_nonradiative_capture_eV": 0.98, "emission_peak_if_radiative_eV": 1.18, "emission_width_at_300_K_eV": 0.32}}, "structure": {"cell": {"a": 6.666}, "sites": [["Sr", "4a", 0, 0, 0], ["Te", "4b", 0.5, 0.5, 0.5]], "relaxed_in": "r²SCAN+rVV10", "starting_structure": "a calculated one from the Materials Project"}, "ground_state": {"method": "r²SCAN+rVV10", "program": "our DFT code", "energy_above_hull_meV_per_atom": 0, "magnetic_order": "none"}, "notes_on_the_results": {"notes": ["Aligned by the mean electrostatic potential, HSE06's valence-band top lies 0.26 eV below r²SCAN+rVV10's, and its conduction-band bottom 0.13 eV above r²SCAN+rVV10's, whose gap is 2.05 eV with the supercell's settings. These values leave out spin–orbit coupling, which narrows the ground state's gap by 0.27 eV. Unless it is said below, a deep level stays put while those edges move, so its depth changes by that edge's shift.", "At a charge of −1, it has 6 Sr at 3.25 Å, where Te had 6 Sr at 3.33 Å. At a charge of 0, with one unpaired electron and 64% of the atoms' spin on one Sb, it has 6 Sr at 3.35 Å, where Te had 6 Sr at 3.33 Å. At a charge of +1, with two unpaired electrons and 58% of the atoms' spin on one Sb, it has 6 Sr at 3.45 Å, where Te had 6 Sr at 3.33 Å.", "At a charge of +3 it or the atoms near it can rearrange, but the best such structure that was found misses being stable by 0.70 eV where it comes nearest: it has 2 Te at 2.88 Å and 3 Sr at 3.05 to 3.37 Å, where Te had 6 Sr at 3.33 Å (of which 3 Sr are now 4.50 to 5.03 Å away), and lies 1.8 Å off the site, and one Sr atom has moved 0.9 Å away from the defect's site.", "At a charge of 0 the defect can capture an electron from the conduction-band bottom, which frees 1.53 eV. The atoms then move, by 3.0 amu^½ Å in mass-weighted distance, and give 0.35 eV to phonons, so the emission peaks at 1.18 eV. Of that relaxation, 0.14 eV is the correction for the cell's size, mostly for the ions' polarisation beyond it. The motion and its forces are only those within the cell. By the forces that set off that motion, the phonons' mean energy is 16 meV, and so the Huang–Rhys factor is 22. That makes the band 0.18 eV wide at half its height in the cold, and 0.32 eV at 300 K. The two states' parabolas cross 0.98 eV up, which is the classical barrier to capture without light. Any error in HSE06's gap passes into these energies. Stiff modes rule the phonons' mean energy, so the Huang–Rhys factor is a lower bound. In our tests in GaN, this method's emission peaks were 0.15 to 0.9 eV too low.", "With the Fermi level less than 0.60 eV below the conduction-band bottom its energy is below zero, so it would form until it had pushed the Fermi level back."]}, "run_times": {"this_property": ["Our DFT code, r²SCAN single point, 2 runs (2 atoms): 5 s (8×8×8 k-mesh) and 6 s (5×5×5 k-mesh) on 4 vCPUs (AMD EPYC).", "Our DFT code, r²SCAN single point with band energies, 4 runs (2 atoms): from 4 s (5×5×5 k-mesh, bands at 6 k-points) to 6 s (5×5×5 k-mesh, bands at 12 k-points) on 4 vCPUs (AMD EPYC), summing to 21 s.", "Our DFT code, HSE06 single point with band energies (2 atoms, 5×5×5 k-mesh, bands at 1 k-point): 5 s on 16 vCPUs (AMD EPYC).", "Our DFT code, r²SCAN DFPT Γ-point phonons, permittivity and Born charges with their ground state (2 atoms, 6×6×6 k-mesh, further k-points of its own for the field's response): 11 s on 4 vCPUs (AMD EPYC).", "pydefect, finite-size charge corrections, 22 runs: 2 to 3 s each on 4 vCPUs (AMD EPYC), summing to 58 s.", "Its runs, timed or not, include those on the perfect crystal, and any on an element, but not those behind its hull of competing phases."]}}